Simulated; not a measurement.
{"formula": "Ca3Ag11", "space_group": "Immm", "property": "relaxed structure and formation energy", "method": {"name": "r²SCAN", "program": "dft", "known_error": "On alloys and other crystals with few anions or none in our tests, it missed measured formation enthalpies by 0.05 eV per atom and volumes by 1.5% on average. Its competing phases and elements may have used any of our builds. Put on one zero, their energies agreed within 0.13 meV per atom in nine of ten, but about one magnetic run in fifty ended in another state."}, "notes": ["A learned potential took the relaxation's first steps, and DFT finished it. No distortion of lower symmetry was looked for, except any that an order of spins or orbitals brings, so the crystal may be unstable against one.", "The hull is built from a list of measured and predicted phases of these elements, in the same method. Most of those were relaxed by a learned potential and then loosely by DFT, which in a few left the potential's cell as it was.", "In our tests the cohesive energies of 22 transition metals missed by 0.4 eV per atom on average, and a compound carries its elements' errors in proportion.", "The states at the Fermi level are averaged over about 0.1 eV.", "A label such as Ca1 counts that element's sites, in the structure's order.", "The formation energy is relative to fcc Ca and fcc Ag.", "Our list of phases has no other structure of this formula, so none was compared."], "structure": {"cell": {"a": 4.614, "b": 9.81, "c": 13.199}, "sites": [["Ca", "2a", 0, 0, 0], ["Ca", "4i", 0, 0, 0.3022], ["Ag", "2d", 0.5, 0, 0.5], ["Ag", "4h", 0, 0.188, 0.5], ["Ag", "8l", 0, 0.2763, 0.1243], ["Ag", "8l", 0, 0.3611, 0.3282]], "relaxed_in": "r²SCAN", "before_relaxation": {"source": "a calculated one from the Open Quantum Materials Database", "space_group": "Immm", "cell": {"a": 4.532, "b": 10.04, "c": 13.151}, "sites": [["Ca", "2a", 0, 0, 0], ["Ca", "4i", 0, 0, 0.3032], ["Ag", "2d", 0.5, 0, 0.5], ["Ag", "4h", 0, 0.1859, 0.5], ["Ag", "8l", 0, 0.2777, 0.126], ["Ag", "8l", 0, 0.3653, 0.3303]]}}, "values": {"formation_energy_eV_per_atom": -0.17, "energy_above_hull_meV_per_atom": 40, "cohesive_energy_eV_per_atom": 2.87, "band_gap_eV": 0.0, "states_at_fermi_level_per_eV_per_atom": 0.32, "unenhanced_sommerfeld_coefficient_mJ_per_K2_per_mol_of_atoms": 0.76, "density_g_per_cm3": 7.26, "volume_Å3_per_atom": 21.34, "magnetic_order": "none", "dimensions_of_bonding": 3, "is_polar": false, "nearest_neighbours_Å": {"Ag–Ag": 2.73, "Ca–Ag": 3.17}, "neighbours": {"Ca1": "12 Ag (4 at 3.17 and 8 at 3.51 Å)", "Ca2": "16 Ag at 3.18 to 3.59 Å", "Ag1": "8 Ag (4 at 2.74 and 4 at 2.95 Å) and 4 Ca at 3.48 Å", "Ag2": "8 Ag (2 at 2.83, 4 at 2.85 and 2 at 2.95 Å) and 2 Ca at 3.20 Å", "Ag3": "7 Ag (6 at 2.74 to 2.85 and 1 at 3.28 Å) and 4 Ca (1 at 3.17, 2 at 3.33 and 1 at 3.59 Å)", "Ag4": "5 Ag at 2.73 to 2.83 Å and 5 Ca (2 at 3.18, 2 at 3.51 and 1 at 3.56 Å)"}, "shortest_distances_of_other_pairs_Å": {"Ca–Ca": 3.99}, "lowest_mixture_of_other_formulas": [{"formula": "Ca2Ag7", "space_group": "Cmcm", "share_of_atoms": 0.964, "formation_energy_eV_per_atom": -0.218, "structure_is_from": "the Materials Project"}, {"formula": "Ag", "share_of_atoms": 0.036}], "energy_above_that_mixture_meV_per_atom": 40}, "notes_on_the_results": {"notes": ["The relaxed crystal is itself among the listed phases, one from OQMD.", "No lower state came from starting with parallel spins."]}, "run_times": {"relaxation_and_ground_state": ["The learned potential PET-MAD, first guess at the structure, which DFT may not use (14 atoms): 13 s on 4 vCPUs (AMD EPYC).", "r²SCAN single point, 2 runs (14 atoms): 25 s (135 k-points, light settings) and 28 s (45 k-points, spin-polarised) on 4 vCPUs (Intel Xeon).", "r²SCAN single point, 3 runs (14 atoms): from 10 s (135 k-points, spin-polarised, light settings) to 16 s (288 k-points) on 16 vCPUs (Intel Xeon), summing to 40 s.", "r²SCAN relaxation, 2 runs (14 atoms): 16 s (135 k-points, 5 steps) and 38 s (288 k-points, 6 steps) on 16 vCPUs (Intel Xeon).", "r²SCAN single point with band energies (14 atoms, 144 k-points, bands at 148 k-points): 34 s on 16 vCPUs (Intel Xeon).", "Together these used 39 vCPU-minutes."]}}